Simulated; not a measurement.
{"formula": "Ca2BiVO6", "space_group": "Cmc2_1", "property": "Raman spectrum", "method": {"name": "harmonic modes at Γ, from force constants, Born charges and Raman tensors by perturbation theory in r²SCAN, with Placzek's formula for a powder's areas at 532 nm and 300 K, off resonance", "program": "The DFT code, with our own scripts for the modes, their symmetries and their areas", "known_error": "In our tests on 40 insulators, half of 110 measured Raman lines were met within 1.4%, and nine in ten within 7%; the line of largest area was the one that is measured strongest in 8 of 10 crystals (whose spectra we took from memory), and no efficiency was set against a measured one."}, "notes": ["Strongest means of largest area. Widths aren't calculated, and a narrow line may stand taller.", "Only a few kinds of bond are examined in naming a mode's motion, so it may also stretch others.", "The vibrations are calculated without spin–orbit coupling, which can shift them with such heavy atoms.", "Stability away from Γ wasn't calculated."], "values": {"lines_allowed_by_symmetry": 57, "strongest_line_cm-1": 849, "strongest_line_percent_of_area": 22, "strongest_line_efficiency_1e-9_per_cm_per_sr": 220, "total_efficiency_1e-9_per_cm_per_sr": 970, "lines": [{"frequency_cm-1": 71, "symmetry": "A2", "area_percent_of_strongest": 2, "kinetic_energy_and_motion": "Bi 75%, Ca 15%"}, {"frequency_cm-1": 84, "symmetry": "A1", "area_percent_of_strongest": 5, "kinetic_energy_and_motion": "Bi 43%, O 30%, V 17%"}, {"frequency_cm-1": 101, "symmetry": "B1", "area_percent_of_strongest": "<1", "kinetic_energy_and_motion": "O 33%, Bi 32%, V 19%"}, {"frequency_cm-1": 106, "symmetry": "B2", "area_percent_of_strongest": "<1", "kinetic_energy_and_motion": "Bi 44%, O 22%, V 18%"}, {"frequency_cm-1": 123, "symmetry": "A2", "area_percent_of_strongest": 5, "kinetic_energy_and_motion": "Ca 47%, O 32%, Bi 16%"}, {"frequency_cm-1": 125, "symmetry": "B2", "area_percent_of_strongest": 3, "kinetic_energy_and_motion": "Ca 33%, O 26%, V 21%"}, {"frequency_cm-1": 131, "symmetry": "B1", "area_percent_of_strongest": 3, "kinetic_energy_and_motion": "Ca 68%, O 31%"}, {"frequency_cm-1": 135, "symmetry": "A1", "area_percent_of_strongest": 60, "kinetic_energy_and_motion": "Bi 45%, O 37%"}, {"frequency_cm-1": 140, "symmetry": "A2", "area_percent_of_strongest": "<1", "kinetic_energy_and_motion": "O 60%, V 18%, Ca 16%"}, {"frequency_cm-1": 142, "symmetry": "A1", "area_percent_of_strongest": 7, "kinetic_energy_and_motion": "Bi 44%, O 31%, Ca 18%"}, {"frequency_cm-1": 150, "symmetry": "B2", "area_percent_of_strongest": 13, "kinetic_energy_and_motion": "Bi 70%"}, {"frequency_cm-1": 150, "symmetry": "A1", "area_percent_of_strongest": 8, "kinetic_energy_and_motion": "O 43%, Ca 34%, V 21%"}, {"frequency_cm-1": 152, "symmetry": "A2", "area_percent_of_strongest": 5, "kinetic_energy_and_motion": "O 52%, Ca 33%"}, {"frequency_cm-1": 156, "symmetry": "B1", "area_percent_of_strongest": 1, "kinetic_energy_and_motion": "O 53%, Ca 46%"}, {"frequency_cm-1": 178, "symmetry": "B1", "area_percent_of_strongest": 4, "kinetic_energy_and_motion": "O 55%, Ca 30%"}, {"frequency_cm-1": 181, "symmetry": "B2", "area_percent_of_strongest": 8, "kinetic_energy_and_motion": "Ca 41%, O 35%, V 23%"}, {"frequency_cm-1": 183, "symmetry": "A2", "area_percent_of_strongest": 1, "kinetic_energy_and_motion": "O 51%, Ca 48%"}, {"frequency_cm-1": 187, "symmetry": "A1", "area_percent_of_strongest": 21, "kinetic_energy_and_motion": "Ca 43%, O 39%"}, {"frequency_cm-1": 219, "symmetry": "A2", "area_percent_of_strongest": 2, "kinetic_energy_and_motion": "Ca 51%, O 36%"}, {"frequency_cm-1": 219, "symmetry": "A1", "area_percent_of_strongest": 1, "kinetic_energy_and_motion": "Ca 50%, O 40%"}, {"frequency_cm-1": 231, "symmetry": "B2", "area_percent_of_strongest": 2, "kinetic_energy_and_motion": "O 88%; turns VO₄ groups"}, {"frequency_cm-1": 236, "symmetry": "B1", "area_percent_of_strongest": 2, "kinetic_energy_and_motion": "O 79%, Ca 19%; turns VO₄ groups"}, {"frequency_cm-1": 236, "symmetry": "A2", "area_percent_of_strongest": "<1", "kinetic_energy_and_motion": "Ca 63%, O 37%"}, {"frequency_cm-1": 250, "symmetry": "B2", "area_percent_of_strongest": 7, "kinetic_energy_and_motion": "Ca 78%"}, {"frequency_cm-1": 262, "symmetry": "B2", "area_percent_of_strongest": "<1", "kinetic_energy_and_motion": "Ca 81%"}, {"frequency_cm-1": 268, "symmetry": "B1", "area_percent_of_strongest": "<1", "kinetic_energy_and_motion": "Ca 62%, O 29%"}, {"frequency_cm-1": 271, "symmetry": "A1", "area_percent_of_strongest": 3, "kinetic_energy_and_motion": "O 88%; stretches Bi–O"}, {"frequency_cm-1": 286, "symmetry": "A1", "area_percent_of_strongest": 27, "kinetic_energy_and_motion": "Ca 66%, O 27%"}, {"frequency_cm-1": 291, "symmetry": "B1", "area_percent_of_strongest": "<1", "kinetic_energy_and_motion": "O 67%, Ca 30%"}, {"frequency_cm-1": 312, "symmetry": "A1", "area_percent_of_strongest": 4, "kinetic_energy_and_motion": "O 83%, Ca 16%"}, {"frequency_cm-1": 313, "symmetry": "A2", "area_percent_of_strongest": "<1", "kinetic_energy_and_motion": "O 85%; stretches Bi–O"}, {"frequency_cm-1": 321, "symmetry": "B2", "area_percent_of_strongest": 51, "kinetic_energy_and_motion": "O 98%; bends VO₄ groups"}, {"frequency_cm-1": 329, "symmetry": "A1", "area_percent_of_strongest": 2, "kinetic_energy_and_motion": "O 74%, Ca 21%"}, {"frequency_cm-1": 349, "symmetry": "A1", "area_percent_of_strongest": 17, "kinetic_energy_and_motion": "O 82%, V 16%; bends VO₄ groups"}, {"frequency_cm-1": 354, "symmetry": "A2", "area_percent_of_strongest": "<1", "kinetic_energy_and_motion": "O 92%; stretches Bi–O"}, {"frequency_cm-1": 360, "symmetry": "B2", "area_percent_of_strongest": 2, "kinetic_energy_and_motion": "O 74%, V 19%; bends VO₄ groups"}, {"frequency_cm-1": 363, "symmetry": "A2", "area_percent_of_strongest": 3, "kinetic_energy_and_motion": "O 95%; bends VO₄ groups"}, {"frequency_cm-1": 366, "symmetry": "B1", "area_percent_of_strongest": 2, "kinetic_energy_and_motion": "O 85%; stretches Bi–O"}, {"frequency_cm-1": 376, "symmetry": "B1", "area_percent_of_strongest": 27, "kinetic_energy_and_motion": "O 96%; bends VO₄ groups"}, {"frequency_cm-1": 398, "symmetry": "A2", "area_percent_of_strongest": 10, "kinetic_energy_and_motion": "O 87%; bends VO₄ groups"}, {"frequency_cm-1": 400, "symmetry": "B1", "area_percent_of_strongest": "<1", "kinetic_energy_and_motion": "O 95%; stretches Bi–O"}, {"frequency_cm-1": 405, "symmetry": "A1", "area_percent_of_strongest": 4, "kinetic_energy_and_motion": "O 79%, V 20%; bends VO₄ groups"}, {"frequency_cm-1": 418, "symmetry": "B2", "area_percent_of_strongest": "<1", "kinetic_energy_and_motion": "O 86%"}, {"frequency_cm-1": 449, "symmetry": "B2", "area_percent_of_strongest": "<1", "kinetic_energy_and_motion": "O 93%; stretches Bi–O"}, {"frequency_cm-1": 472, "symmetry": "B2", "area_percent_of_strongest": "<1", "kinetic_energy_and_motion": "O 92%"}, {"frequency_cm-1": 474, "symmetry": "B1", "area_percent_of_strongest": "<1", "kinetic_energy_and_motion": "O 90%"}, {"frequency_cm-1": 492, "symmetry": "A2", "area_percent_of_strongest": "<1", "kinetic_energy_and_motion": "O 97%; stretches Bi–O"}, {"frequency_cm-1": 524, "symmetry": "A1", "area_percent_of_strongest": 23, "kinetic_energy_and_motion": "O 96%; stretches Bi–O"}, {"frequency_cm-1": 565, "symmetry": "B2", "area_percent_of_strongest": "<1", "kinetic_energy_and_motion": "O 96%; stretches Bi–O"}, {"frequency_cm-1": 793, "symmetry": "B2", "area_percent_of_strongest": 1, "kinetic_energy_and_motion": "O 68%, V 32%; stretches V–O antisymmetrically"}, {"frequency_cm-1": 794, "symmetry": "A1", "area_percent_of_strongest": 2, "kinetic_energy_and_motion": "O 62%, V 37%; stretches V–O antisymmetrically"}, {"frequency_cm-1": 800, "symmetry": "B1", "area_percent_of_strongest": "<1", "kinetic_energy_and_motion": "O 66%, V 34%; stretches V–O antisymmetrically"}, {"frequency_cm-1": 818, "symmetry": "B2", "area_percent_of_strongest": 2, "kinetic_energy_and_motion": "O 73%, V 27%; stretches V–O antisymmetrically"}, {"frequency_cm-1": 833, "symmetry": "A1", "area_percent_of_strongest": 3, "kinetic_energy_and_motion": "O 68%, V 31%; stretches V–O antisymmetrically"}, {"frequency_cm-1": 848, "symmetry": "A2", "area_percent_of_strongest": "<1", "kinetic_energy_and_motion": "O 67%, V 32%; stretches V–O antisymmetrically"}, {"frequency_cm-1": 849, "symmetry": "A1", "area_percent_of_strongest": 100, "kinetic_energy_and_motion": "O 99%; stretches V–O symmetrically"}, {"frequency_cm-1": 859, "symmetry": "B2", "area_percent_of_strongest": "<1", "kinetic_energy_and_motion": "O 90%; stretches V–O"}], "optical_modes_by_where_symmetry_allows_them": {"Raman": "13A2", "Raman and infrared": "16A1 + 12B1 + 16B2"}, "mean_electronic_permittivity": 3.85}, "structure": {"cell": {"a": 8.877, "b": 11.937, "c": 5.545}, "sites": [["Ca", "8b", 0.1965, 0.1064, 0], ["Bi", "4a", 0, 0.4099, 0.0139], ["V", "4a", 0, 0.1836, 0.4523], ["O", "4a", 0, 0.0534, 0.3216], ["O", "4a", 0, 0.1825, 0.7621], ["O", "8b", 0.1525, 0.496, 0.7532], ["O", "8b", 0.1559, 0.2475, 0.3343]], "relaxed_in": "r²SCAN", "starting_structure": "a calculated one from the Materials Project"}, "ground_state": {"method": "r²SCAN", "program": "dft", "energy_above_hull_meV_per_atom": 0, "magnetic_order": "none"}, "notes_on_the_results": {"notes": ["In the vibration at 849 cm⁻¹, with the largest move of an atom taken as 0.1 Å, the first-order changes of length include +0.06 to +0.10 Å for V–O (1.71 to 1.72 Å long) and −0.07 to 0.00 Å for Ca–O (2.29 to 2.57 Å long, and changing most at 2.37).", "Polar modes are given at their transverse frequencies, with only the Raman area that is scattered within about 15 cm⁻¹ of those. Their longitudinal and oblique waves scatter at other frequencies, up to 876 cm⁻¹, and are left out of the lines, the total and the shares.", "The remaining notes are on the crystal's structure and ground state.", "Without spin–orbit coupling, a wide gap in r²SCAN of an oxide of Bi is typically within about 10% of the measured edge of absorption."]}, "run_times": {"this_property": ["r²SCAN DFPT Γ-point phonons, permittivity and Born charges with their ground state (20 atoms, 36 k-points, further k-points of its own for the field's response): 6 s on one H100 GPU.", "r²SCAN DFPT Raman tensors and χ⁽²⁾ with their ground state (20 atoms, 3×3×3 k-mesh, 36-point k-mesh for the density and further k-points of its own for the field's response): 2.3 min on 16 vCPUs (AMD EPYC).", "Together these used 36 vCPU-minutes and 6 s of an H100."]}}